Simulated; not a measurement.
{"material": "amorphous Si₉₅Mg₅ oxynitride with 16% N", "nominal_atomic_percent": {"Mg": 1.78, "N": 10.3, "O": 54.06, "Si": 33.86}, "how_its_cells_were_made": "The learned potential PET-MAD-S 1.6 cooled 6 melts of about 98 atoms (starting temperature 3900 to 4400 K) at 85 to 96 K/ps, with its pressure corrected to DFT's, to 45% of their starting temperature, and then to 300 K in a few ps. VASP, in r²SCAN+rVV10 without spin, then relaxed each glass's atoms and volume at 0 K. Springs kept the hot anions from pairing. So fast a quench leaves more disorder than a real glass has, and the composition may really crystallise or unmix.", "cell": "Number 3 of 6. One cell's values scatter about the glass's.", "atoms_in_the_cell": {"Mg": 1, "N": 10, "O": 54, "Si": 34}, "structure": {"method": "A learned potential's quench, last relaxed in r²SCAN+rVV10 by our DFT code.", "cubic_cell_side_angstrom": 11.186, "positions_angstrom": {"Mg": [[6.09, 5.08, 1.08]], "N": [[10.58, 1.27, 7.42], [6.42, 9.77, 7.38], [5.28, 9.94, 0.92], [7.46, 7.51, 4.0], [6.43, 5.12, 3.14], [9.14, 0.76, 5.46], [9.97, 9.03, 2.82], [7.47, 10.37, 3.1], [7.83, 11.04, 0.45], [1.33, 2.21, 0.89]], "O": [[4.83, 2.6, 4.35], [4.75, 7.15, 3.91], [10.71, 6.55, 2.94], [1.0, 8.98, 1.26], [9.32, 4.54, 3.6], [7.45, 2.74, 3.73], [2.99, 5.3, 9.36], [2.07, 7.61, 9.0], [2.79, 3.84, 5.59], [9.29, 5.07, 8.2], [8.36, 7.65, 6.75], [2.54, 4.66, 0.7], [9.99, 1.04, 10.12], [1.3, 1.04, 9.55], [5.68, 7.17, 1.66], [7.91, 2.4, 10.69], [3.0, 6.38, 5.61], [8.47, 9.57, 5.1], [3.34, 9.72, 9.97], [0.29, 1.47, 3.28], [2.81, 3.4, 2.96], [6.51, 0.7, 4.95], [5.53, 11.07, 9.68], [7.8, 8.47, 1.42], [7.76, 5.32, 5.97], [11.07, 3.23, 9.06], [5.81, 7.12, 6.26], [7.86, 4.09, 1.43], [7.9, 0.28, 8.93], [9.8, 2.39, 1.4], [9.9, 3.59, 6.02], [10.85, 11.18, 1.27], [5.92, 1.14, 2.32], [1.37, 5.48, 7.29], [9.59, 4.47, 10.79], [5.02, 4.52, 10.89], [4.05, 7.57, 11.01], [0.43, 4.23, 2.32], [0.29, 5.77, 9.58], [2.04, 10.66, 3.07], [4.09, 8.76, 6.06], [2.51, 1.42, 4.72], [9.8, 9.17, 0.0], [10.17, 9.76, 7.04], [8.05, 2.86, 7.26], [3.07, 2.87, 10.08], [0.56, 10.93, 5.29], [3.42, 8.53, 2.18], [10.42, 7.84, 5.24], [7.38, 9.06, 9.9], [4.63, 7.91, 8.49], [0.66, 5.15, 4.78], [1.33, 8.27, 3.75], [3.42, 0.65, 0.09]], "Si": [[10.86, 5.04, 3.47], [10.67, 9.59, 1.31], [8.38, 0.89, 10.36], [4.25, 7.31, 5.39], [2.26, 1.65, 10.73], [3.23, 2.82, 4.41], [4.41, 10.68, 10.75], [8.18, 9.36, 0.09], [10.5, 11.18, 6.3], [1.91, 5.18, 5.8], [6.14, 6.72, 3.19], [8.7, 4.35, 6.88], [7.87, 11.05, 4.68], [4.64, 8.34, 1.14], [6.11, 1.81, 3.82], [10.94, 7.94, 3.7], [10.35, 4.64, 9.38], [2.0, 9.13, 2.54], [6.77, 10.29, 8.9], [8.87, 3.3, 0.45], [5.29, 8.65, 7.21], [1.81, 3.65, 1.71], [3.48, 8.15, 9.6], [9.39, 8.7, 6.13], [7.81, 4.19, 3.11], [1.68, 6.03, 8.79], [7.41, 6.89, 5.67], [6.59, 10.95, 1.71], [11.15, 1.51, 1.68], [8.23, 8.83, 3.0], [1.34, 0.52, 4.09], [11.05, 1.6, 9.02], [9.33, 2.11, 6.51], [3.5, 4.36, 10.57]]}}, "density": {"method": "The volume that VASP's r²SCAN+rVV10 gave after the learned potential's quench.", "known_error": "It was 4% from the measured density (root mean square) in 45 oxide glasses and dense films.", "g_per_cm3": 2.35}, "thermal_conductivity": {"method": "Calculated by the harmonic theory of Allen and Feldman, in r²SCAN+rVV10 without spin, by our plane-wave PAW DFT code. That relaxed the cell's atoms again at its volume, to 0.003 eV/Å, and found its force constants by perturbation theory, at 500 eV and Γ. They were interpolated to 4×4×4 wavevectors, with the long-ranged forces of the Born charges. A mode's diffusivity sums its couplings to the others by the heat flux, and we gave that sum's delta function a Gaussian's standard deviation of 1.6 meV, which is four spacings of the lower half of the modes. The modes have Bose–Einstein statistics, and the structure is frozen at every temperature. Anharmonicity, the long free paths of sound waves, any electrons' heat and a film's interfaces are left out.", "known_error": "It usually reads low, and it failed its check on films. For about 55 bulk oxide glasses at room temperature, it gave a median 0.8 of the measured value, and 0.65 to 1.1 for eight in ten. About a quarter of those were measured as diffusivities, which we multiplied by our own heat capacities. For 19 oxide and nitride films the median was 0.8 too, but that range was 0.5 to 1.6, and it predicted the changes between one laboratory's films no better than assuming none. In–Zn and In–Ga–Zn oxides read 0.45 to 0.75, and no oxide of Hf or Zr could be checked. Other temperatures are nearly unchecked, and the cold values can be much lower still, as Si₃N₄'s was at 100 K.", "cautions": ["Some of these results are doubtful; see the notes after them."], "at_300_k_w_per_m_k": 0.902, "along_x_y_and_z_at_300_k_w_per_m_k": [0.923, 0.918, 0.867], "by_temperature_w_per_m_k": {"100 K": 0.417, "150 K": 0.599, "200 K": 0.731, "250 K": 0.828, "300 K": 0.902, "400 K": 1.01, "500 K": 1.07, "600 K": 1.11}, "notes_on_the_results": {"cautions": ["In this cell, some interpolated modes away from Γ are imaginary, and are left out."]}}, "dielectric_response": {"method": "Perturbation theory in r²SCAN+rVV10 by our DFT code, on a shifted 2×2×2 mesh, with the ions' part from the harmonic modes at Γ. One soft mode can dominate that part in a cell.", "known_error": "These weren't themselves checked against measurements. In 356 oxide cells both constants were a median 2% above those of a method in VASP, whose static constant erred by about 25% against measured oxides. That one was 1.6 to 1.8 times too high for five of nine films with much La or Zr, and only 0.4 to 0.6 of the four highest measured constants, those of Nb₂O₅, SrTa₂O₆, LaLuO₃ and a bismuth borate.", "electronic_dielectric_constant": 2.38, "static_dielectric_constant": 4.39, "mean_born_charges_e": {"Mg": 1.92, "N": -1.97, "O": -1.65, "Si": 3.14}}, "run_times": ["r²SCAN+rVV10 relaxation, perturbation theory with a field and Allen–Feldman sums in our DFT code (99 atoms): 345 s on 16 vCPUs (AMD EPYC)."]}